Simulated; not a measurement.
{"formula": "LaNb2Ga4", "space_group": "I4/mmm", "property": "optical response and colour of a metal", "method": {"name": "r²SCAN", "program": "dft", "known_error": "In our tests on 21 metals, its reflectance near 633 nm missed the measured one by 4 percentage points in the median, but by 19 to 28 in copper, TiN and AuAl₂, and in an earlier test by 38 in VN."}, "notes": ["The spectrum is that of independent particles, without local fields or spin–orbit coupling. The free electrons' damping isn't calculated, but taken as 0.1 eV. The transitions between bands are smeared by 0.1 eV, and their lifetimes, which would smooth peaks and dips, are left out.", "A reflectance is a flat surface's at normal incidence, and the colour is that of its mirror reflection in daylight. They and ε are means over polarisations. The film is free-standing and has that mean ε, and the sunlight is AM1.5G. The sphere is far smaller than the wavelength, and a value for a range is a mean over photon energy. The dip is the lowest clear local minimum from 390 to 750 nm, and its place is only rough.", "r²SCAN misplaces the f levels of La, so the transitions from or to them are unreliable.", "The lowest plasmon is taken as the first energy at which ε₁ rises through zero with an ε₂ under 2, or under 5 if that zero is sharp. The strongest peak of energy loss can lie far higher. Over 8 eV ε₁ often grazes zero, so the plasmon can be many eV wide, and another zero could have counted. Its energy hasn't been tested against measurement."], "structure": {"cell": {"a": 6.877, "c": 5.603}, "sites": [["La", "2a", 0, 0, 0], ["Nb", "4d", 0, 0.5, 0.25], ["Ga", "8h", 0.3078, 0.3078, 0]], "relaxed_in": "r²SCAN", "starting_structure": "a calculated one from the Alexandria database"}, "values": {"unscreened_plasma_energy_of_free_electrons_eV": 3.24, "least_unscreened_plasma_energy_over_polarisations_eV": 2.86, "polarisation_of_plasmon_and_onset": "along c", "lowest_plasmon_eV": 15.29, "interband_onset_eV": null, "reflectance_percent": {"450 nm": 54, "550 nm": 50, "633 nm": 49, "650 nm": 48}, "permittivity_at_633_nm": {"ε1": 11, "ε2": 20}, "dip_in_reflectance": {"wavelength_nm": 740, "reflectance_percent": 47}, "interband_ε2": {"0.5 eV": 49, "0.75 eV": 36, "1 eV": 29, "1.25 eV": 21, "1.5 eV": 19, "2 eV": 21, "3 eV": 19, "5 eV": 9.2}, "colour_CIELAB": {"L*": 76, "a*": 2, "b*": -3, "C*": 4}, "sunlight_absorbed_by_an_opaque_piece_percent": 47, "daylight_through_a_10_nm_film_percent": 21, "width_of_hyperbolic_range_eV": 0.0, "absorption_of_a_small_sphere_in_water_um2_per_um3": {"400 to 700 nm": 11, "700 to 1350 nm": 5.6}, "mean_interband_ε2_from_800_to_2500_nm": 30}, "ground_state": {"method": "r²SCAN", "program": "dft", "energy_above_hull_meV_per_atom": 115, "magnetic_order": "none"}, "notes_on_the_results": {"notes": ["The free electrons' plasma energy is 3.24 eV (2.9 across c and 3.9 along c). The plasmon is given for light polarised along c, where the crystal conducts best. That polarisation's ε₁ first rises through zero at 0.91 eV, but with an ε₂ of 37 that is too damped to count as a plasmon. The lowest zero that is sharp, or has little loss, is the plasmon at 15.29 eV.", "Up to 8 eV, the mean ε₂ of the transitions between bands has a local peak of 24 at 2.7 eV. For light polarised along c, the ε₂ of the transitions between bands is already over 1 at 0.3 eV, the lowest energy that is looked at, so no onset is given. A clear window, in which it stays under 1 just above the plasmon, is looked for only where the plasmon lies under 5 eV.", "The absorption of a small sphere of it in water has no strong, clear peak between 0.5 and 5 eV, but rises to 57 μm² per μm³ by 5 eV. The sphere's plasmon needs ε₁ near −3.5 and a small ε₂.", "From 3.99 eV to 4.53 eV, ε₁ is negative for one polarisation and positive for another, and that is the widest of several such stretches. But to count as hyperbolic it has to be larger in size than ε₂ in both, and no such range is 0.05 eV wide. Within that stretch it comes nearest at 4.09 eV, where ε is 1.2 + 12i across c and −1.7 + 16i along c."]}, "run_times": {"this_property": ["r²SCAN single point with independent-particle optics (7 atoms, 8×8×8 k-mesh, 106 bands, k·p interpolation between the k-points): 89 s on 4 vCPUs (AMD EPYC)."]}}